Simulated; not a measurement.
{"formula": "YMg2Ru", "space_group": "Cmcm", "property": "optical response and colour of a metal", "method": {"name": "r²SCAN", "program": "dft", "known_error": "In our tests on 21 metals, its reflectance near 633 nm missed the measured one by 4 percentage points in the median, but by 19 to 28 in copper, TiN and AuAl₂, and in an earlier test by 38 in VN."}, "notes": ["The spectrum is that of independent particles, without local fields or spin–orbit coupling. The free electrons' damping isn't calculated, but taken as 0.1 eV. The transitions between bands are smeared by 0.1 eV, and their lifetimes, which would smooth peaks and dips, are left out.", "A reflectance is a flat surface's at normal incidence, and the colour is that of its mirror reflection in daylight. They and ε are means over polarisations. The film is free-standing and has that mean ε, and the sunlight is AM1.5G. The sphere is far smaller than the wavelength, and a value for a range is a mean over photon energy.", "The lowest plasmon is taken as the first energy at which ε₁ rises through zero with an ε₂ under 2, or under 5 if that zero is sharp. The strongest peak of energy loss can lie far higher. Over 8 eV ε₁ often grazes zero, so the plasmon can be many eV wide, and another zero could have counted. Its energy hasn't been tested against measurement."], "values": {"unscreened_plasma_energy_of_free_electrons_eV": 3.9, "least_unscreened_plasma_energy_over_polarisations_eV": 3.65, "polarisation_of_plasmon_and_onset": "along a", "lowest_plasmon_eV": 13.36, "interband_onset_eV": null, "reflectance_percent": {"450 nm": 55, "550 nm": 56, "633 nm": 55, "650 nm": 56}, "permittivity_at_633_nm": {"ε1": -2.0, "ε2": 18}, "interband_ε2": {"0.5 eV": 59, "0.75 eV": 53, "1 eV": 30, "1.25 eV": 21, "1.5 eV": 21, "2 eV": 18, "3 eV": 13, "5 eV": 4.7}, "plasmonic_quality_−ε1/ε2_at_633_nm": 0.11, "colour_CIELAB": {"L*": 79, "a*": 0, "b*": 0, "C*": 0}, "sunlight_absorbed_by_an_opaque_piece_percent": 40, "daylight_through_a_10_nm_film_percent": 25, "width_of_hyperbolic_range_eV": 0.0, "absorption_of_a_small_sphere_in_water_um2_per_um3": {"400 to 700 nm": 17, "700 to 1350 nm": 6.0}, "mean_interband_ε2_from_800_to_2500_nm": 35}, "structure": {"cell": {"a": 4.139, "b": 9.828, "c": 8.387}, "sites": [["Y", "4c", 0, 0.0592, 0.25], ["Mg", "8f", 0, 0.3437, 0.0579], ["Ru", "4c", 0, 0.7627, 0.25]], "relaxed_in": "r²SCAN", "starting_structure": "a calculated one from the Alexandria database"}, "ground_state": {"method": "r²SCAN", "program": "dft", "energy_above_hull_meV_per_atom": 47, "magnetic_order": "none"}, "notes_on_the_results": {"notes": ["The free electrons' plasma energy is 3.90 eV (4.1 along a, 3.7 along b and 3.9 along c). The plasmon is given for light polarised along a, where the crystal conducts best. With the transitions between bands, the lowest plasmon lies at 13.36 eV, where that polarisation's ε₁ rises through zero and ε₂, with the free electrons' part, is 0.62.", "For light polarised along a, the ε₂ of the transitions between bands is already over 1 at 0.3 eV, the lowest energy that is looked at, so no onset is given. A clear window, in which it stays under 1 just above the plasmon, is looked for only where the plasmon lies under 5 eV.", "At 633 nm, by axis, ε is −2.2 + 19i along a, 2.7 + 19i along b and −6.5 + 17i along c. Depending on the polarisation, it reflects 55% along a, 51% along b and 60% along c, a contrast of 9 points.", "The absorption of a small sphere of it in water has no strong, clear peak between 0.5 and 5 eV, but rises to 104 μm² per μm³ by 5 eV. The sphere's plasmon needs ε₁ near −3.5 and a small ε₂.", "From 1.27 eV to 2.42 eV, ε₁ is negative for one polarisation and positive for another. But to count as hyperbolic it has to be larger in size than ε₂ in both, and no such range is 0.05 eV wide. Within that stretch it comes nearest at 2.04 eV, where ε is −2.7 + 18i along a, 3.5 + 20i along b and −6.6 + 16i along c."]}, "run_times": {"this_property": ["r²SCAN single point with independent-particle optics (8 atoms, 432 k-points, 216-point k-mesh for the optics, 118 bands, k·p interpolation between the k-points): 1.8 min on 4 vCPUs (AMD EPYC)."]}}